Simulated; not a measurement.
{"material": "amorphous Mg₀.₅Ta₀.₅O₁.₂₇N₀.₃₂ on 4H-SiC", "family": "amorphous insulators on GaN and silicon carbide", "design": {"channel": "4H-SiC", "host": "Mg", "guest": "Ta", "share": 0.5, "nitrogen": 0.2}, "what": "one periodic stack of amorphous Mg₀.₅Ta₀.₅O₁.₂₇N₀.₃₂ and 4H-SiC(0001), with two interfaces", "formula": "Mg20Ta20C120H24N14O61Si120", "method": "Quenched from the melt with the learned potential PET-MAD, and partly relaxed in r²SCAN with the channel's inner planes held. The barriers use this stack's line-up, HSE06 edges for the channel, and dielectric-dependent PBE0 edges for the vibrating glass. The channel is two mirrored halves, whose backs are capped with hydrogen and face each other across a gap.", "check_against_measurements": {"summary": "Barriers for holes were compared with 18 photoemission values from three groups, mostly of simple oxides on GaN. A change of insulator within one group's values was 0.63 eV off, against 1.03 eV for predicting no change, but among the metal oxides alone it was hardly better than predicting no change. Barriers for electrons failed the same check (1.6 eV off, no better than no change), and oxynitrides, the interface's own dipole and the other properties are unchecked.", "properties": {"barrier for holes": {"bar": "missed, with an error in a change of 0.63 eV, where 0.5 was allowed and predicting no change gives 1.03", "least_change_taken_as_resolved": "0.65 eV"}}, "failed": {"barrier for electrons": "an error in a change of 1.63 eV, against a bar of 0.50 and 1.60 for predicting no change"}}, "known_limit": "Against 12 measured cases on GaN and SiC, ten of this method's conduction edges were within about 0.8 eV, as often high as low. MgO's was about 3 eV too low, and that of an oxide of Al and Ti 1.5 eV too high. So a change in the barrier for electrons between insulators was no better than predicting none.", "caveats": ["By our own rule, a cell is partly crystallised if its cations' strongest Bragg peak is over half a perfect crystal's. Glassy ones have 0.15 to 0.4 of it, and some lie between.", "The hybrid's gaps of these glasses can miss those of real films by about 2 eV either way. Silica's is 9.9 eV against a measured 8.9 (Afanas'ev and Stesmans, 2000), and MgO's barriers on GaN are 2.3 eV for holes and 0.1 for electrons, against a measured 1.2 and 2.8 (Supardan and colleagues, 2019)."], "why_null": "On GaN, this method put the conduction edge about 3 eV too low for MgO, and 1.5 eV too high for an oxide of Al and Ti, so it gives no barrier for electrons for insulators like those.", "quench_ps": 13.8, "partly_crystallised": false, "strongest_bragg_peak_of_the_cations": 0.339, "barriers_ev": {"electrons": null, "holes": 1.849}, "r2scan_gap_at_one_k_point_ev": 2.376, "largest_force_left_ev_angstrom": 0.111, "structure_from_learned_potential": {"lattice_angstrom": [[9.228, 5.328, 0.0], [-9.228, 5.328, 0.0], [0.0, 0.0, 44.259]], "sites_fractional": [["Si", 0.0082, 0.5049, 0.6186], ["Si", 0.1714, 0.8357, 0.6196], ["Si", 0.0068, 0.0025, 0.6198], ["Si", 0.1725, 0.3363, 0.6187], ["Si", 0.3418, 0.67, 0.6196], ["Si", 0.3376, 0.1677, 0.6165], ["Si", 0.5077, 0.5032, 0.6189], ["Si", 0.6745, 0.8367, 0.6216], ["Si", 0.5042, 0.0012, 0.6216], ["Si", 0.6724, 0.3348, 0.6192], ["Si", 0.8404, 0.6733, 0.6192], ["Si", 0.8393, 0.1665, 0.6216], ["C", 0.1744, 0.6694, 0.605], ["C", 0.3397, 0.0016, 0.6048], ["C", 0.1707, 0.1691, 0.6048], ["C", 0.3389, 0.5022, 0.6053], ["C", 0.5074, 0.8373, 0.6066], ["C", 0.506, 0.3356, 0.6046], ["C", 0.6717, 0.6708, 0.6052], ["C", 0.8386, 0.0014, 0.6059], ["C", 0.6717, 0.1672, 0.6067], ["C", 0.8384, 0.5028, 0.6059], ["C", 0.0057, 0.8371, 0.6047], ["C", 0.0039, 0.3345, 0.6058], ["Si", 0.1682, 0.6672, 0.5624], ["Si", 0.3347, 0.9999, 0.5623], ["Si", 0.1667, 0.1667, 0.562], ["Si", 0.3341, 0.5005, 0.5624], ["Si", 0.5016, 0.8344, 0.563], ["Si", 0.5013, 0.3338, 0.562], ["Si", 0.6676, 0.6681, 0.5626], ["Si", 0.8337, 0.9997, 0.563], ["Si", 0.6673, 0.1662, 0.5631], ["Si", 0.834, 0.5004, 0.5626], ["Si", 0.0007, 0.8342, 0.5624], ["Si", 0.0002, 0.3331, 0.5627], ["C", 0.1667, 0.5, 0.5482], ["C", 0.3333, 0.8333, 0.5482], ["C", 0.1667, 1.0, 0.5482], ["C", 0.3333, 0.3333, 0.5482], ["C", 0.5, 0.6667, 0.5482], ["C", 0.5, 0.1667, 0.5482], ["C", 0.6667, 0.5, 0.5482], ["C", 0.8333, 0.8333, 0.5482], ["C", 0.6667, 1.0, 0.5482], ["C", 0.8333, 0.3333, 0.5482], ["C", 0.0, 0.6667, 0.5482], ["C", 0.0, 0.1667, 0.5482], ["Si", 0.1667, 0.5, 0.5054], ["Si", 0.3333, 0.8333, 0.5054], ["Si", 0.1667, 1.0, 0.5054], ["Si", 0.3333, 0.3333, 0.5054], ["Si", 0.5, 0.6667, 0.5054], ["Si", 0.5, 0.1667, 0.5054], ["Si", 0.6667, 0.5, 0.5054], ["Si", 0.8333, 0.8333, 0.5054], ["Si", 0.6667, 1.0, 0.5054], ["Si", 0.8333, 0.3333, 0.5054], ["Si", 0.0, 0.6667, 0.5054], ["Si", 0.0, 0.1667, 0.5054], ["C", 0.1667, 0.6667, 0.4912], ["C", 0.3333, 0.0, 0.4912], ["C", 0.1667, 0.1667, 0.4912], ["C", 0.3333, 0.5, 0.4912], ["C", 0.5, 0.8333, 0.4912], ["C", 0.5, 0.3333, 0.4912], ["C", 0.6667, 0.6667, 0.4912], ["C", 0.8333, 0.0, 0.4912], ["C", 0.6667, 0.1667, 0.4912], ["C", 0.8333, 0.5, 0.4912], ["C", 0.0, 0.8333, 0.4912], ["C", 0.0, 0.3333, 0.4912], ["Si", 0.1667, 0.6667, 0.4485], ["Si", 0.3333, 0.0, 0.4485], ["Si", 0.1667, 0.1667, 0.4485], ["Si", 0.3333, 0.5, 0.4485], ["Si", 0.5, 0.8333, 0.4485], ["Si", 0.5, 0.3333, 0.4485], ["Si", 0.6667, 0.6667, 0.4485], ["Si", 0.8333, 0.0, 0.4485], ["Si", 0.6667, 0.1667, 0.4485], ["Si", 0.8333, 0.5, 0.4485], ["Si", 0.0, 0.8333, 0.4485], ["Si", 0.0, 0.3333, 0.4485], ["C", 1.0, 0.5, 0.4344], ["C", 0.1667, 0.8333, 0.4344], ["C", 0.0, 0.0, 0.4344], ["C", 0.1667, 0.3333, 0.4344], ["C", 0.3333, 0.6667, 0.4344], ["C", 0.3333, 0.1667, 0.4344], ["C", 0.5, 0.5, 0.4344], ["C", 0.6667, 0.8333, 0.4344], ["C", 0.5, 1.0, 0.4344], ["C", 0.6667, 0.3333, 0.4344], ["C", 0.8333, 0.6667, 0.4344], ["C", 0.8333, 0.1667, 0.4344], ["Si", 1.0, 0.5, 0.3916], ["Si", 0.1667, 0.8333, 0.3916], ["Si", 0.0, 0.0, 0.3916], ["Si", 0.1667, 0.3333, 0.3916], ["Si", 0.3333, 0.6667, 0.3916], ["Si", 0.3333, 0.1667, 0.3916], ["Si", 0.5, 0.5, 0.3916], ["Si", 0.6667, 0.8333, 0.3916], ["Si", 0.5, 1.0, 0.3916], ["Si", 0.6667, 0.3333, 0.3916], ["Si", 0.8333, 0.6667, 0.3916], ["Si", 0.8333, 0.1667, 0.3916], ["C", 0.1667, 0.6667, 0.3774], ["C", 0.3333, 0.0, 0.3774], ["C", 0.1667, 0.1667, 0.3774], ["C", 0.3333, 0.5, 0.3774], ["C", 0.5, 0.8333, 0.3774], ["C", 0.5, 0.3333, 0.3774], ["C", 0.6667, 0.6667, 0.3774], ["C", 0.8333, 0.0, 0.3774], ["C", 0.6667, 0.1667, 0.3774], ["C", 0.8333, 0.5, 0.3774], ["C", 0.0, 0.8333, 0.3774], ["C", 0.0, 0.3333, 0.3774], ["H", 0.1667, 0.6667, 0.3532], ["H", 0.3333, 0.0, 0.3532], ["H", 0.1667, 0.1667, 0.3532], ["H", 0.3333, 0.5, 0.3532], ["H", 0.5, 0.8333, 0.3532], ["H", 0.5, 0.3333, 0.3532], ["H", 0.6667, 0.6667, 0.3532], ["H", 0.8333, 0.0, 0.3532], ["H", 0.6667, 0.1667, 0.3532], ["H", 0.8333, 0.5, 0.3532], ["H", 0.0, 0.8333, 0.3532], ["H", 0.0, 0.3333, 0.3532], ["Si", 0.9971, 0.5062, 0.9991], ["Si", 0.1643, 0.8364, 0.0005], ["Si", 0.0001, 0.0057, 0.0003], ["Si", 0.1628, 0.3353, 0.9995], ["Si", 0.3342, 0.668, 0.9986], ["Si", 0.3314, 0.1675, 0.0024], ["Si", 0.4939, 0.4938, 0.999], ["Si", 0.6632, 0.8349, 0.999], ["Si", 0.498, 0.0033, 0.9985], ["Si", 0.6583, 0.3332, 0.0013], ["Si", 0.8325, 0.671, 0.9994], ["Si", 0.8331, 0.1721, 0.9993], ["C", 0.1662, 0.6689, 0.0131], ["C", 0.3314, 0.0004, 0.0147], ["C", 0.1649, 0.1706, 0.0146], ["C", 0.3307, 0.5002, 0.0134], ["C", 0.498, 0.8353, 0.0136], ["C", 0.4961, 0.3335, 0.0159], ["C", 0.6624, 0.6657, 0.0127], ["C", 0.8313, 0.0032, 0.0134], ["C", 0.6657, 0.1691, 0.0137], ["C", 0.8295, 0.5019, 0.0137], ["C", 0.9982, 0.8368, 0.0146], ["C", 0.9985, 0.3386, 0.0136], ["Si", 0.1668, 0.6669, 0.0564], ["Si", 0.3331, 0.9996, 0.057], ["Si", 0.1662, 0.1675, 0.0571], ["Si", 0.333, 0.5001, 0.0564], ["Si", 0.4996, 0.8336, 0.0563], ["Si", 0.4995, 0.3337, 0.0577], ["Si", 0.6657, 0.6663, 0.0562], ["Si", 0.8327, 0.0005, 0.0565], ["Si", 0.6666, 0.1667, 0.0566], ["Si", 0.8328, 0.5004, 0.0567], ["Si", 0.9996, 0.834, 0.057], ["Si", 0.9998, 0.3345, 0.0566], ["C", 0.1667, 0.5, 0.071], ["C", 0.3333, 0.8333, 0.071], ["C", 0.1667, 1.0, 0.071], ["C", 0.3333, 0.3333, 0.071], ["C", 0.5, 0.6667, 0.071], ["C", 0.5, 0.1667, 0.071], ["C", 0.6667, 0.5, 0.071], ["C", 0.8333, 0.8333, 0.071], ["C", 0.6667, 1.0, 0.071], ["C", 0.8333, 0.3333, 0.071], ["C", 0.0, 0.6667, 0.071], ["C", 0.0, 0.1667, 0.071], ["Si", 0.1667, 0.5, 0.1138], ["Si", 0.3333, 0.8333, 0.1138], ["Si", 0.1667, 1.0, 0.1138], ["Si", 0.3333, 0.3333, 0.1138], ["Si", 0.5, 0.6667, 0.1138], ["Si", 0.5, 0.1667, 0.1138], ["Si", 0.6667, 0.5, 0.1138], ["Si", 0.8333, 0.8333, 0.1138], ["Si", 0.6667, 1.0, 0.1138], ["Si", 0.8333, 0.3333, 0.1138], ["Si", 0.0, 0.6667, 0.1138], ["Si", 0.0, 0.1667, 0.1138], ["C", 0.1667, 0.6667, 0.128], ["C", 0.3333, 0.0, 0.128], ["C", 0.1667, 0.1667, 0.128], ["C", 0.3333, 0.5, 0.128], ["C", 0.5, 0.8333, 0.128], ["C", 0.5, 0.3333, 0.128], ["C", 0.6667, 0.6667, 0.128], ["C", 0.8333, 0.0, 0.128], ["C", 0.6667, 0.1667, 0.128], ["C", 0.8333, 0.5, 0.128], ["C", 0.0, 0.8333, 0.128], ["C", 0.0, 0.3333, 0.128], ["Si", 0.1667, 0.6667, 0.1707], ["Si", 0.3333, 0.0, 0.1707], ["Si", 0.1667, 0.1667, 0.1707], ["Si", 0.3333, 0.5, 0.1707], ["Si", 0.5, 0.8333, 0.1707], ["Si", 0.5, 0.3333, 0.1707], ["Si", 0.6667, 0.6667, 0.1707], ["Si", 0.8333, 0.0, 0.1707], ["Si", 0.6667, 0.1667, 0.1707], ["Si", 0.8333, 0.5, 0.1707], ["Si", 0.0, 0.8333, 0.1707], ["Si", 0.0, 0.3333, 0.1707], ["C", 1.0, 0.5, 0.1848], ["C", 0.1667, 0.8333, 0.1848], ["C", 0.0, 0.0, 0.1848], ["C", 0.1667, 0.3333, 0.1848], ["C", 0.3333, 0.6667, 0.1848], ["C", 0.3333, 0.1667, 0.1848], ["C", 0.5, 0.5, 0.1848], ["C", 0.6667, 0.8333, 0.1848], ["C", 0.5, 1.0, 0.1848], ["C", 0.6667, 0.3333, 0.1848], ["C", 0.8333, 0.6667, 0.1848], ["C", 0.8333, 0.1667, 0.1848], ["Si", 1.0, 0.5, 0.2276], ["Si", 0.1667, 0.8333, 0.2276], ["Si", 0.0, 0.0, 0.2276], ["Si", 0.1667, 0.3333, 0.2276], ["Si", 0.3333, 0.6667, 0.2276], ["Si", 0.3333, 0.1667, 0.2276], ["Si", 0.5, 0.5, 0.2276], ["Si", 0.6667, 0.8333, 0.2276], ["Si", 0.5, 1.0, 0.2276], ["Si", 0.6667, 0.3333, 0.2276], ["Si", 0.8333, 0.6667, 0.2276], ["Si", 0.8333, 0.1667, 0.2276], ["C", 0.1667, 0.6667, 0.2418], ["C", 0.3333, 0.0, 0.2418], ["C", 0.1667, 0.1667, 0.2418], ["C", 0.3333, 0.5, 0.2418], ["C", 0.5, 0.8333, 0.2418], ["C", 0.5, 0.3333, 0.2418], ["C", 0.6667, 0.6667, 0.2418], ["C", 0.8333, 0.0, 0.2418], ["C", 0.6667, 0.1667, 0.2418], ["C", 0.8333, 0.5, 0.2418], ["C", 0.0, 0.8333, 0.2418], ["C", 0.0, 0.3333, 0.2418], ["H", 0.1667, 0.6667, 0.266], ["H", 0.3333, 0.0, 0.266], ["H", 0.1667, 0.1667, 0.266], ["H", 0.3333, 0.5, 0.266], ["H", 0.5, 0.8333, 0.266], ["H", 0.5, 0.3333, 0.266], ["H", 0.6667, 0.6667, 0.266], ["H", 0.8333, 0.0, 0.266], ["H", 0.6667, 0.1667, 0.266], ["H", 0.8333, 0.5, 0.266], ["H", 0.0, 0.8333, 0.266], ["H", 0.0, 0.3333, 0.266], ["Mg", 0.3634, 0.5007, 0.6796], ["Ta", 0.8569, 0.8435, 0.6817], ["Ta", 0.6562, 0.2035, 0.8201], ["O", 0.4563, 0.4344, 0.908], ["Mg", 0.833, 0.8478, 0.9423], ["O", 0.9731, 0.3195, 0.7013], ["Ta", 0.5918, 0.6404, 0.7452], ["Mg", 0.5801, 0.7675, 0.8746], ["Mg", 0.1936, 0.9001, 0.6946], ["O", 0.4622, 0.4483, 0.8026], ["O", 0.0069, 0.0171, 0.9632], ["O", 0.569, 0.0266, 0.7969], ["O", 0.8505, 0.1626, 0.6582], ["O", 0.7272, 0.1885, 0.8576], ["O", 0.5034, 0.2259, 0.8324], ["N", 0.1681, 0.7206, 0.9061], ["Ta", 0.3657, 0.2423, 0.7333], ["O", 0.7648, 0.9073, 0.8527], ["O", 0.2079, 0.7188, 0.8383], ["O", 0.498, 0.0052, 0.9623], ["O", 0.9116, 0.3199, 0.9096], ["O", 0.6853, 0.8438, 0.6598], ["O", 0.3398, 0.1665, 0.6543], ["N", 0.8383, 0.6912, 0.6576], ["Ta", 0.9284, 0.7027, 0.745], ["O", 0.2953, 0.2606, 0.848], ["Mg", 0.5612, 0.0881, 0.8883], ["O", 0.9893, 0.6095, 0.7792], ["Ta", 0.3607, 0.2444, 0.8055], ["O", 0.0065, 0.8419, 0.7114], ["O", 0.2038, 0.1986, 0.7793], ["O", 0.308, 0.6151, 0.7818], ["O", 0.003, 0.8522, 0.9141], ["Ta", 0.4808, 0.1752, 0.6798], ["Mg", 0.7615, 0.1306, 0.7015], ["O", 0.1514, 0.8361, 0.9633], ["Mg", 0.8104, 0.566, 0.8092], ["O", 0.8538, 0.5466, 0.9095], ["Ta", 0.0774, 0.5244, 0.696], ["O", 0.0666, 0.003, 0.8549], ["O", 0.1786, 0.3364, 0.6565], ["Mg", 0.6976, 0.9125, 0.81], ["N", 0.5244, 0.5542, 0.8564], ["Mg", 0.0138, 0.1477, 0.7579], ["O", 0.0433, 0.8753, 0.7688], ["O", 0.6645, 0.8378, 0.962], ["O", 0.4603, 0.2119, 0.771], ["Mg", 0.5002, 0.848, 0.9425], ["O", 0.2368, 0.5132, 0.7099], ["O", 0.5144, 0.8867, 0.8987], ["Mg", 0.328, 0.499, 0.9376], ["Mg", 0.82, 0.3812, 0.8792], ["Mg", 0.1271, 0.5642, 0.8049], ["N", 0.9058, 0.0424, 0.9088], ["Mg", 0.1709, 0.0108, 0.9407], ["O", 0.7338, 0.2353, 0.7373], ["Ta", 0.8865, 0.393, 0.7587], ["O", 0.9848, 0.521, 0.9617], ["O", 0.0209, 0.517, 0.6557], ["N", 0.7911, 0.3629, 0.7988], ["N", 0.366, 0.0734, 0.7155], ["O", 0.3152, 0.1349, 0.9102], ["Mg", 0.2354, 0.4548, 0.7512], ["O", 0.7572, 0.4935, 0.8528], ["Ta", 0.9959, 0.2264, 0.9287], ["Ta", 0.4545, 0.8297, 0.6907], ["O", 0.8475, 0.6876, 0.9626], ["Ta", 0.3062, 0.7621, 0.8771], ["O", 0.5708, 0.9671, 0.7195], ["Ta", 0.0312, 0.9432, 0.808], ["O", 0.5157, 0.6988, 0.7117], ["O", 0.7326, 0.7218, 0.8975], ["N", 0.504, 0.0041, 0.662], ["Ta", 0.013, 0.6863, 0.9321], ["O", 0.3462, 0.6648, 0.9616], ["N", 0.5194, 0.3488, 0.7058], ["O", 0.9047, 0.7676, 0.8232], ["O", 0.358, 0.6163, 0.8925], ["O", 0.8511, 0.1961, 0.962], ["N", 0.1821, 0.2204, 0.7172], ["O", 0.2462, 0.0179, 0.8145], ["O", 0.7487, 0.6802, 0.7159], ["Ta", 0.648, 0.5194, 0.8829], ["O", 0.6365, 0.3286, 0.9643], ["Ta", 0.0431, 0.1828, 0.6861], ["O", 0.2677, 0.7655, 0.7047], ["Mg", 0.7996, 0.3611, 0.9399], ["O", 0.1715, 0.8359, 0.6551], ["N", 0.6161, 0.3078, 0.904], ["Ta", 0.3131, 0.4273, 0.8701], ["O", 0.1537, 0.3347, 0.9618], ["O", 0.6621, 0.3312, 0.6572], ["N", 0.0097, 0.0125, 0.6595], ["O", 0.7462, 0.609, 0.7674], ["O", 0.3611, 0.6714, 0.657], ["Mg", 0.5393, 0.0862, 0.7505], ["Mg", 0.2749, 0.0796, 0.8663], ["O", 0.9091, 0.0166, 0.7946], ["Ta", 0.9015, 0.9136, 0.8799], ["N", 0.2449, 0.4861, 0.8364], ["Mg", 0.6764, 0.5102, 0.6796], ["O", 0.1726, 0.3329, 0.9041], ["O", 0.5997, 0.7454, 0.78], ["O", 0.8824, 0.0343, 0.711], ["O", 0.4921, 0.7867, 0.834], ["N", 0.0305, 0.3509, 0.767], ["N", 0.9516, 0.5524, 0.7233], ["O", 0.5138, 0.5033, 0.6556], ["Mg", 0.3595, 0.9107, 0.8205], ["O", 0.332, 0.1639, 0.9656], ["Ta", 0.4714, 0.2909, 0.9328], ["Ta", 0.4203, 0.6026, 0.8135], ["O", 0.426, 0.4606, 0.7474], ["O", 0.4725, 0.461, 0.9624], ["O", 0.3796, 0.9691, 0.8647]]}, "structure_after_r2scan": {"lattice_angstrom": [[9.228, 5.328, 0.0], [-9.228, 5.328, 0.0], [0.0, 0.0, 44.259]], "sites_fractional": [["Si", 0.0054, 0.5022, 0.6186], ["Si", 0.169, 0.8339, 0.6194], ["Si", 0.0031, 0.9993, 0.6196], ["Si", 0.1692, 0.3334, 0.6186], ["Si", 0.3381, 0.667, 0.6193], ["Si", 0.335, 0.1654, 0.6166], ["Si", 0.5042, 0.5003, 0.6189], ["Si", 0.6713, 0.8336, 0.6208], ["Si", 0.5017, 0.9984, 0.6216], ["Si", 0.6688, 0.3314, 0.6192], ["Si", 0.837, 0.6697, 0.6189], ["Si", 0.8363, 0.1639, 0.621], ["C", 0.1716, 0.6674, 0.605], ["C", 0.3374, 0.9996, 0.6048], ["C", 0.1681, 0.1666, 0.6049], ["C", 0.3358, 0.4996, 0.6053], ["C", 0.5043, 0.8343, 0.6064], ["C", 0.5032, 0.3334, 0.6045], ["C", 0.6687, 0.6676, 0.605], ["C", 0.8359, 0.999, 0.6055], ["C", 0.6692, 0.1648, 0.6065], ["C", 0.8358, 0.5, 0.606], ["C", 0.003, 0.8344, 0.6047], ["C", 0.0015, 0.3326, 0.6057], ["Si", 0.1678, 0.6669, 0.5624], ["Si", 0.3344, 0.9996, 0.5624], ["Si", 0.1662, 0.1662, 0.5621], ["Si", 0.3336, 0.5, 0.5624], ["Si", 0.501, 0.834, 0.5629], ["Si", 0.5008, 0.3335, 0.5621], ["Si", 0.6671, 0.6674, 0.5625], ["Si", 0.8334, 0.9993, 0.5628], ["Si", 0.6667, 0.1658, 0.5631], ["Si", 0.8335, 0.4999, 0.5626], ["Si", 0.0002, 0.8337, 0.5624], ["Si", 0.9999, 0.3329, 0.5626], ["C", 0.1667, 0.5, 0.5482], ["C", 0.3333, 0.8333, 0.5482], ["C", 0.1667, 1.0, 0.5482], ["C", 0.3333, 0.3333, 0.5482], ["C", 0.5, 0.6667, 0.5482], ["C", 0.5, 0.1667, 0.5482], ["C", 0.6667, 0.5, 0.5482], ["C", 0.8333, 0.8333, 0.5482], ["C", 0.6667, 1.0, 0.5482], ["C", 0.8333, 0.3333, 0.5482], ["C", 0.0, 0.6667, 0.5482], ["C", 0.0, 0.1667, 0.5482], ["Si", 0.1667, 0.5, 0.5054], ["Si", 0.3333, 0.8333, 0.5054], ["Si", 0.1667, 1.0, 0.5054], ["Si", 0.3333, 0.3333, 0.5054], ["Si", 0.5, 0.6667, 0.5054], ["Si", 0.5, 0.1667, 0.5054], ["Si", 0.6667, 0.5, 0.5054], ["Si", 0.8333, 0.8333, 0.5054], ["Si", 0.6667, 1.0, 0.5054], ["Si", 0.8333, 0.3333, 0.5054], ["Si", 0.0, 0.6667, 0.5054], ["Si", 0.0, 0.1667, 0.5054], ["C", 0.1667, 0.6667, 0.4912], ["C", 0.3333, 0.0, 0.4912], ["C", 0.1667, 0.1667, 0.4912], ["C", 0.3333, 0.5, 0.4912], ["C", 0.5, 0.8333, 0.4912], ["C", 0.5, 0.3333, 0.4912], ["C", 0.6667, 0.6667, 0.4912], ["C", 0.8333, 0.0, 0.4912], ["C", 0.6667, 0.1667, 0.4912], ["C", 0.8333, 0.5, 0.4912], ["C", 0.0, 0.8333, 0.4912], ["C", 0.0, 0.3333, 0.4912], ["Si", 0.1667, 0.6667, 0.4485], ["Si", 0.3333, 0.0, 0.4485], ["Si", 0.1667, 0.1667, 0.4485], ["Si", 0.3333, 0.5, 0.4485], ["Si", 0.5, 0.8333, 0.4485], ["Si", 0.5, 0.3333, 0.4485], ["Si", 0.6667, 0.6667, 0.4485], ["Si", 0.8333, 0.0, 0.4485], ["Si", 0.6667, 0.1667, 0.4485], ["Si", 0.8333, 0.5, 0.4485], ["Si", 0.0, 0.8333, 0.4485], ["Si", 0.0, 0.3333, 0.4485], ["C", 1.0, 0.5, 0.4344], ["C", 0.1667, 0.8333, 0.4344], ["C", 0.0, 0.0, 0.4344], ["C", 0.1667, 0.3333, 0.4344], ["C", 0.3333, 0.6667, 0.4344], ["C", 0.3333, 0.1667, 0.4344], ["C", 0.5, 0.5, 0.4344], ["C", 0.6667, 0.8333, 0.4344], ["C", 0.5, 1.0, 0.4344], ["C", 0.6667, 0.3333, 0.4344], ["C", 0.8333, 0.6667, 0.4344], ["C", 0.8333, 0.1667, 0.4344], ["Si", 1.0, 0.5, 0.3916], ["Si", 0.1667, 0.8333, 0.3916], ["Si", 0.0, 0.0, 0.3916], ["Si", 0.1667, 0.3333, 0.3916], ["Si", 0.3333, 0.6667, 0.3916], ["Si", 0.3333, 0.1667, 0.3916], ["Si", 0.5, 0.5, 0.3916], ["Si", 0.6667, 0.8333, 0.3916], ["Si", 0.5, 1.0, 0.3916], ["Si", 0.6667, 0.3333, 0.3916], ["Si", 0.8333, 0.6667, 0.3916], ["Si", 0.8333, 0.1667, 0.3916], ["C", 0.1667, 0.6667, 0.3774], ["C", 0.3333, 0.0, 0.3774], ["C", 0.1667, 0.1667, 0.3774], ["C", 0.3333, 0.5, 0.3774], ["C", 0.5, 0.8333, 0.3774], ["C", 0.5, 0.3333, 0.3774], ["C", 0.6667, 0.6667, 0.3774], ["C", 0.8333, 0.0, 0.3774], ["C", 0.6667, 0.1667, 0.3774], ["C", 0.8333, 0.5, 0.3774], ["C", 0.0, 0.8333, 0.3774], ["C", 0.0, 0.3333, 0.3774], ["H", 0.1667, 0.6667, 0.3532], ["H", 0.3333, 0.0, 0.3532], ["H", 0.1667, 0.1667, 0.3532], ["H", 0.3333, 0.5, 0.3532], ["H", 0.5, 0.8333, 0.3532], ["H", 0.5, 0.3333, 0.3532], ["H", 0.6667, 0.6667, 0.3532], ["H", 0.8333, 0.0, 0.3532], ["H", 0.6667, 0.1667, 0.3532], ["H", 0.8333, 0.5, 0.3532], ["H", 0.0, 0.8333, 0.3532], ["H", 0.0, 0.3333, 0.3532], ["Si", 0.9957, 0.5028, 0.9993], ["Si", 0.163, 0.8328, 0.0002], ["Si", 0.9994, 0.0038, 0.0004], ["Si", 0.1613, 0.3328, 0.9998], ["Si", 0.3328, 0.6647, 0.9986], ["Si", 0.33, 0.1647, 0.0025], ["Si", 0.4927, 0.4909, 0.9989], ["Si", 0.6621, 0.8321, 0.999], ["Si", 0.4968, 0.0006, 0.9983], ["Si", 0.6575, 0.3307, 0.0013], ["Si", 0.8313, 0.6679, 0.9995], ["Si", 0.8314, 0.1689, 0.9997], ["C", 0.1652, 0.6661, 0.0129], ["C", 0.3301, 0.9976, 0.0144], ["C", 0.1642, 0.1685, 0.0146], ["C", 0.3298, 0.4978, 0.0135], ["C", 0.497, 0.8331, 0.0134], ["C", 0.4952, 0.331, 0.0157], ["C", 0.6615, 0.6634, 0.0126], ["C", 0.8304, 0.0006, 0.0134], ["C", 0.6643, 0.1665, 0.0137], ["C", 0.8286, 0.4994, 0.0137], ["C", 0.9975, 0.8348, 0.0143], ["C", 0.9971, 0.3359, 0.0137], ["Si", 0.1667, 0.6665, 0.0563], ["Si", 0.3328, 0.9989, 0.0569], ["Si", 0.1661, 0.1671, 0.0571], ["Si", 0.3329, 0.4996, 0.0564], ["Si", 0.4994, 0.8332, 0.0562], ["Si", 0.4993, 0.3332, 0.0576], ["Si", 0.6654, 0.6657, 0.0561], ["Si", 0.8325, 1.0, 0.0565], ["Si", 0.6662, 0.1662, 0.0566], ["Si", 0.8325, 0.4999, 0.0567], ["Si", 0.9995, 0.8338, 0.0568], ["Si", 0.9996, 0.3342, 0.0566], ["C", 0.1667, 0.5, 0.071], ["C", 0.3333, 0.8333, 0.071], ["C", 0.1667, 1.0, 0.071], ["C", 0.3333, 0.3333, 0.071], ["C", 0.5, 0.6667, 0.071], ["C", 0.5, 0.1667, 0.071], ["C", 0.6667, 0.5, 0.071], ["C", 0.8333, 0.8333, 0.071], ["C", 0.6667, 1.0, 0.071], ["C", 0.8333, 0.3333, 0.071], ["C", 0.0, 0.6667, 0.071], ["C", 0.0, 0.1667, 0.071], ["Si", 0.1667, 0.5, 0.1138], ["Si", 0.3333, 0.8333, 0.1138], ["Si", 0.1667, 1.0, 0.1138], ["Si", 0.3333, 0.3333, 0.1138], ["Si", 0.5, 0.6667, 0.1138], ["Si", 0.5, 0.1667, 0.1138], ["Si", 0.6667, 0.5, 0.1138], ["Si", 0.8333, 0.8333, 0.1138], ["Si", 0.6667, 1.0, 0.1138], ["Si", 0.8333, 0.3333, 0.1138], ["Si", 0.0, 0.6667, 0.1138], ["Si", 0.0, 0.1667, 0.1138], ["C", 0.1667, 0.6667, 0.128], ["C", 0.3333, 0.0, 0.128], ["C", 0.1667, 0.1667, 0.128], ["C", 0.3333, 0.5, 0.128], ["C", 0.5, 0.8333, 0.128], ["C", 0.5, 0.3333, 0.128], ["C", 0.6667, 0.6667, 0.128], ["C", 0.8333, 0.0, 0.128], ["C", 0.6667, 0.1667, 0.128], ["C", 0.8333, 0.5, 0.128], ["C", 0.0, 0.8333, 0.128], ["C", 0.0, 0.3333, 0.128], ["Si", 0.1667, 0.6667, 0.1707], ["Si", 0.3333, 0.0, 0.1707], ["Si", 0.1667, 0.1667, 0.1707], ["Si", 0.3333, 0.5, 0.1707], ["Si", 0.5, 0.8333, 0.1707], ["Si", 0.5, 0.3333, 0.1707], ["Si", 0.6667, 0.6667, 0.1707], ["Si", 0.8333, 0.0, 0.1707], ["Si", 0.6667, 0.1667, 0.1707], ["Si", 0.8333, 0.5, 0.1707], ["Si", 0.0, 0.8333, 0.1707], ["Si", 0.0, 0.3333, 0.1707], ["C", 1.0, 0.5, 0.1848], ["C", 0.1667, 0.8333, 0.1848], ["C", 0.0, 0.0, 0.1848], ["C", 0.1667, 0.3333, 0.1848], ["C", 0.3333, 0.6667, 0.1848], ["C", 0.3333, 0.1667, 0.1848], ["C", 0.5, 0.5, 0.1848], ["C", 0.6667, 0.8333, 0.1848], ["C", 0.5, 1.0, 0.1848], ["C", 0.6667, 0.3333, 0.1848], ["C", 0.8333, 0.6667, 0.1848], ["C", 0.8333, 0.1667, 0.1848], ["Si", 1.0, 0.5, 0.2276], ["Si", 0.1667, 0.8333, 0.2276], ["Si", 0.0, 0.0, 0.2276], ["Si", 0.1667, 0.3333, 0.2276], ["Si", 0.3333, 0.6667, 0.2276], ["Si", 0.3333, 0.1667, 0.2276], ["Si", 0.5, 0.5, 0.2276], ["Si", 0.6667, 0.8333, 0.2276], ["Si", 0.5, 1.0, 0.2276], ["Si", 0.6667, 0.3333, 0.2276], ["Si", 0.8333, 0.6667, 0.2276], ["Si", 0.8333, 0.1667, 0.2276], ["C", 0.1667, 0.6667, 0.2418], ["C", 0.3333, 0.0, 0.2418], ["C", 0.1667, 0.1667, 0.2418], ["C", 0.3333, 0.5, 0.2418], ["C", 0.5, 0.8333, 0.2418], ["C", 0.5, 0.3333, 0.2418], ["C", 0.6667, 0.6667, 0.2418], ["C", 0.8333, 0.0, 0.2418], ["C", 0.6667, 0.1667, 0.2418], ["C", 0.8333, 0.5, 0.2418], ["C", 0.0, 0.8333, 0.2418], ["C", 0.0, 0.3333, 0.2418], ["H", 0.1667, 0.6667, 0.266], ["H", 0.3333, 0.0, 0.266], ["H", 0.1667, 0.1667, 0.266], ["H", 0.3333, 0.5, 0.266], ["H", 0.5, 0.8333, 0.266], ["H", 0.5, 0.3333, 0.266], ["H", 0.6667, 0.6667, 0.266], ["H", 0.8333, 0.0, 0.266], ["H", 0.6667, 0.1667, 0.266], ["H", 0.8333, 0.5, 0.266], ["H", 0.0, 0.8333, 0.266], ["H", 0.0, 0.3333, 0.266], ["Mg", 0.3556, 0.4935, 0.6797], ["Ta", 0.847, 0.8341, 0.6814], ["Ta", 0.6381, 0.1835, 0.8203], ["O", 0.4529, 0.4194, 0.9079], ["Mg", 0.8321, 0.8437, 0.9431], ["O", 0.9631, 0.3118, 0.7009], ["Ta", 0.578, 0.6281, 0.7448], ["Mg", 0.5694, 0.7469, 0.8745], ["Mg", 0.1798, 0.8897, 0.6948], ["O", 0.4502, 0.4311, 0.8021], ["O", 0.0058, 0.0159, 0.9629], ["O", 0.5494, 0.0069, 0.7971], ["O", 0.8451, 0.1566, 0.6576], ["O", 0.7148, 0.1701, 0.8573], ["O", 0.4866, 0.2086, 0.8322], ["N", 0.1593, 0.7071, 0.9053], ["Ta", 0.356, 0.2289, 0.7332], ["O", 0.7546, 0.8902, 0.8525], ["O", 0.1953, 0.7031, 0.8374], ["O", 0.4965, 0.0014, 0.9619], ["O", 0.9136, 0.3106, 0.9095], ["O", 0.682, 0.8383, 0.659], ["O", 0.3368, 0.164, 0.6543], ["N", 0.8319, 0.6848, 0.6575], ["Ta", 0.9129, 0.686, 0.7448], ["O", 0.277, 0.2389, 0.8477], ["Mg", 0.5491, 0.07, 0.8883], ["O", 0.9693, 0.5851, 0.7792], ["Ta", 0.3428, 0.2262, 0.8052], ["O", 0.9939, 0.8302, 0.7123], ["O", 0.196, 0.1955, 0.7772], ["O", 0.2877, 0.5864, 0.7822], ["O", 0.9963, 0.8422, 0.9145], ["Ta", 0.4745, 0.1677, 0.6801], ["Mg", 0.7504, 0.1202, 0.7], ["O", 0.1491, 0.8289, 0.9628], ["Mg", 0.7878, 0.5381, 0.808], ["O", 0.8472, 0.5346, 0.9093], ["Ta", 0.0713, 0.5175, 0.6961], ["O", 0.0523, 0.9753, 0.8549], ["O", 0.172, 0.331, 0.6564], ["Mg", 0.6818, 0.8917, 0.8106], ["N", 0.5136, 0.5327, 0.8561], ["Mg", 0.9968, 0.125, 0.7569], ["O", 0.031, 0.8529, 0.7699], ["O", 0.6631, 0.8342, 0.9619], ["O", 0.4458, 0.1959, 0.7711], ["Mg", 0.4968, 0.8412, 0.9428], ["O", 0.2268, 0.5008, 0.7104], ["O", 0.5024, 0.8681, 0.8984], ["Mg", 0.3239, 0.4906, 0.9382], ["Mg", 0.814, 0.3626, 0.8791], ["Mg", 0.1108, 0.5454, 0.8053], ["N", 0.8939, 0.0288, 0.909], ["Mg", 0.1676, 0.0021, 0.9407], ["O", 0.7162, 0.2252, 0.7344], ["Ta", 0.8715, 0.3749, 0.7574], ["O", 0.982, 0.5139, 0.9616], ["O", 0.0173, 0.5129, 0.6557], ["N", 0.7664, 0.3361, 0.7965], ["N", 0.3537, 0.0608, 0.7149], ["O", 0.3151, 0.1191, 0.91], ["Mg", 0.2175, 0.4272, 0.7513], ["O", 0.7469, 0.4699, 0.8522], ["Ta", 0.9915, 0.2127, 0.9296], ["Ta", 0.4413, 0.8205, 0.6908], ["O", 0.8454, 0.6819, 0.9625], ["Ta", 0.2966, 0.7436, 0.8765], ["O", 0.558, 0.9549, 0.7198], ["Ta", 0.009, 0.9162, 0.8089], ["O", 0.5041, 0.6889, 0.711], ["O", 0.7237, 0.7052, 0.8966], ["N", 0.5005, 0.9983, 0.6621], ["Ta", 0.006, 0.6756, 0.9321], ["O", 0.3447, 0.6593, 0.9617], ["N", 0.5133, 0.3378, 0.7061], ["O", 0.8787, 0.7392, 0.8224], ["O", 0.3471, 0.5971, 0.8929], ["O", 0.8465, 0.1895, 0.9621], ["N", 0.1751, 0.211, 0.7162], ["O", 0.228, 0.0017, 0.8133], ["O", 0.7371, 0.6717, 0.7157], ["Ta", 0.6418, 0.5012, 0.8827], ["O", 0.6365, 0.3245, 0.9642], ["Ta", 0.0352, 0.1762, 0.6859], ["O", 0.2524, 0.7525, 0.7047], ["Mg", 0.7987, 0.3487, 0.9402], ["O", 0.1695, 0.8356, 0.6549], ["N", 0.6117, 0.2917, 0.904], ["Ta", 0.3046, 0.4084, 0.8706], ["O", 0.15, 0.3306, 0.9622], ["O", 0.6556, 0.3257, 0.657], ["N", 0.0011, 0.0043, 0.6595], ["O", 0.728, 0.5884, 0.7662], ["O", 0.3549, 0.6664, 0.6569], ["Mg", 0.5296, 0.0749, 0.7509], ["Mg", 0.2631, 0.0617, 0.8667], ["O", 0.8946, 0.9944, 0.794], ["Ta", 0.8891, 0.8973, 0.8806], ["N", 0.2322, 0.4678, 0.8378], ["Mg", 0.6673, 0.5006, 0.6795], ["O", 0.1683, 0.3105, 0.905], ["O", 0.5841, 0.7304, 0.7796], ["O", 0.8741, 0.0284, 0.7113], ["O", 0.4806, 0.7652, 0.8344], ["N", 0.0094, 0.3259, 0.766], ["N", 0.9406, 0.5401, 0.723], ["O", 0.5078, 0.4994, 0.6556], ["Mg", 0.3391, 0.8947, 0.8199], ["O", 0.3278, 0.1577, 0.9655], ["Ta", 0.4689, 0.2786, 0.9331], ["Ta", 0.4039, 0.5811, 0.814], ["O", 0.414, 0.4485, 0.7462], ["O", 0.4698, 0.4549, 0.9622], ["O", 0.369, 0.9516, 0.8638]]}, "definitions": "The barrier for holes is the channel's valence edge less the insulator's, and that for electrons is the insulator's conduction edge less the channel's. By our own rule, the glass's valence edge passes over one filled level for every 20 anions, which in oxides usually puts it 0.2 to 0.7 eV under the highest, and with nitrogen can put it further. Its conduction edge passes over up to as many empty levels that are spread over fewer than ten atoms.", "run_times": ["r²SCAN and HSE06 on the channel's crystal (8 atoms): 8 s on 16 vCPUs (Intel Xeon).", "melt, quench and vibrations of the glass with PET-MAD, 6 runs (109 atoms): 1,885 to 2,444 s each on 4 vCPUs (AMD EPYC).", "r²SCAN relaxation of the glass in the DFT code, 6 runs (109 atoms): 265 to 553 s each on 16 vCPUs (Intel Xeon).", "levels of the glass in the DFT code, once with HSE06 and twice with dielectric-dependent PBE0, 6 runs (109 atoms): 301 to 1,048 s each on 16 vCPUs (Intel Xeon).", "melt and quench of the insulator on the channel with PET-MAD, 10 runs (283 atoms): 1,303 to 3,992 s each on 16 vCPUs (AMD EPYC).", "r²SCAN relaxation of the stack in the DFT code, 10 runs (379 atoms): 223 to 575 s each on 16 vCPUs (Intel Xeon)."]}